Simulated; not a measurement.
{"formula": "Rb4Cd3SnCl12", "space_group": "Im-3m", "property": "relaxed structure and formation energy", "method": {"name": "r²SCAN+rVV10", "program": "dft"}, "notes": ["A learned potential took the relaxation's first steps, and DFT finished it. No distortion of lower symmetry was looked for, except any that an order of spins or orbitals brings, so the crystal may be unstable against one.", "The values with spin–orbit coupling rest on a further run, with no atom moved. All the others leave it out.", "The hull is built from a list of measured and predicted phases of these elements, in the same method. Most of those were relaxed by a learned potential and then loosely by DFT, which in a few left the potential's cell as it was.", "A label such as Cl1 counts that element's sites, in the structure's order.", "The formation energy is relative to bcc Rb, hcp Cd, grey Sn and Cl₂ molecules.", "Our list of phases has no other structure of this formula, so none was compared.", "The gap of a halide in r²SCAN+rVV10 is typically 25 to 35% too narrow, by our tests."], "caution": "Some of these results are doubtful; see the notes after them.", "values": {"formation_energy_eV_per_atom": -1.759, "energy_above_hull_meV_per_atom": 35, "cohesive_energy_eV_per_atom": 3.09, "band_gap_eV": 2.3, "density_g_per_cm3": 3.5, "volume_Å3_per_atom": 29.04, "magnetic_order": "none", "formation_energy_with_spin_orbit_eV_per_atom": -1.757, "band_gap_with_spin_orbit_eV": 2.28, "dimensions_of_bonding": 3, "is_polar": false, "nearest_neighbours_Å": {"Cd–Cl": 2.55, "Sn–Cl": 2.71, "Rb–Cl": 3.72}, "neighbours": {"Rb": "12 Cl at 3.72 Å [RbCl₁₂ cuboctahedron]", "Cd": "6 Cl (2 at 2.55 and 4 at 2.63 Å) [CdCl₆ octahedron]", "Sn": "6 Cl at 2.71 Å [SnCl₆ octahedron]", "Cl1": "2 Cd at 2.63 Å (180° apart) and 4 Rb at 3.72 Å", "Cl2": "1 Cd at 2.55 Å, 1 Sn at 2.71 Å (Cd–Cl–Sn 180°) and 4 Rb at 3.72 Å"}, "lowest_mixture_of_other_formulas": [{"formula": "RbCdCl3", "space_group": "Pnma", "share_of_atoms": 0.75, "formation_energy_eV_per_atom": -1.829, "structure_is_from": "the Materials Project"}, {"formula": "RbSnCl3", "space_group": "P2_1/c", "share_of_atoms": 0.25, "formation_energy_eV_per_atom": -1.691, "structure_is_by_analogy": true}], "energy_above_that_mixture_meV_per_atom": 35}, "structure": {"cell": {"a": 10.511}, "sites": [["Rb", "8c", 0.25, 0.25, 0.25], ["Cd", "6b", 0, 0.5, 0.5], ["Sn", "2a", 0, 0, 0], ["Cl", "12d", 0.25, 0, 0.5], ["Cl", "12e", 0.2578, 0, 0]], "relaxed_in": "r²SCAN+rVV10", "before_relaxation": {"source": "a calculated one from the Alexandria database", "space_group": "Im-3m", "cell": {"a": 10.716}, "sites": [["Rb", "8c", 0.25, 0.25, 0.25], ["Cd", "6b", 0, 0.5, 0.5], ["Sn", "2a", 0, 0, 0], ["Cl", "12d", 0.25, 0, 0.5], ["Cl", "12e", 0.2573, 0, 0]]}}, "notes_on_the_results": {"notes": ["Through its 6 Cl, Cd shares corners with 4 Cd (Cd–Cl–Cd 180°) and 2 Sn. Through its 6 Cl, Sn shares corners with 6 Cd. That count leaves out Rb.", "No moments survive from a start with parallel spins.", "Whether the band gap is direct is left open, since the calculated cell is nearly 4 copies of a smaller one, whose bands it folds together."], "on_the_method": {"known_error": "On compounds with a large volume per atom in our tests, it missed measured formation enthalpies by 0.06 eV per atom and volumes by 1.7% on average. Its competing phases and elements may have used any of our builds. Put on one zero, their energies agreed within 0.13 meV per atom in nine of ten, but about one magnetic run in fifty ended in another state."}}, "run_times": {"relaxation_and_ground_state": ["The learned potential PET-MAD, first guess at the structure, which DFT may not use (20 atoms): 14 s on 4 vCPUs (AMD EPYC).", "r²SCAN+rVV10 single point, 2 runs (20 atoms, 3×3×3 k-mesh): 12 s and 22 s (spin-polarised) on 4 vCPUs (Intel Xeon).", "r²SCAN+rVV10 relaxation, 2 runs (20 atoms): 10 s (3×3×3 k-mesh, 5 steps) and 13 s (4×4×4 k-mesh, 2 steps) on 16 vCPUs (Intel Xeon).", "r²SCAN+rVV10 single point with band energies, 3 runs (20 atoms, 3×3×3 k-mesh): from 11 s (bands at 22 k-points) to 31 s (bands at 38 k-points) on 16 vCPUs (Intel Xeon), summing to 56 s.", "r²SCAN+rVV10+SOC single point with band energies (20 atoms, 3×3×3 k-mesh, bands at 9 k-points): 23 s on 16 vCPUs (Intel Xeon).", "Together these used 30 vCPU-minutes."]}}